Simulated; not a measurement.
{"property": "capture of carriers at a defect's level", "host": "bulk hexagonal BN", "formula": "BN", "space_group": "P6_3/mmc", "defect": "B on a site of N", "symbol": "B_N", "level": "(0/-1)", "series": ["Capture at the levels of B_N in bulk hexagonal BN", "Capture at the (0/-1) level of B_N in bulk hexagonal BN, alone and with a neighbouring defect", "Capture at the (0/-1) level of defects on a site of N in bulk hexagonal BN", "Capture at the (0/-1) level of B on an anion's site, in several hosts"], "method": "Every value is calculated by DFT, and not measured, in our plane-wave PAW DFT code. Each is under its method's name: the screened hybrid HSE06; DD-r²SCAN, which is r²SCAN with a share of 1/ε∞ = 0.262 of unscreened exact exchange; the middle-range hybrid HISS; or plain r²SCAN, whose gap is too narrow. The cell has 168 sites, on the measured lattice (Wyckoff, Crystal Structures, volume 1, 1963), with one mean-value k-point and smooth cutoffs centred on 480 eV (HSE06 and HISS) and 510 eV (DD-r²SCAN and r²SCAN). Each charge's start came from a search of many sites, shapes and spins in r²SCAN and HSE06, on an earlier build. HSE06 relaxed those starts. To find two states that a downhill path joins, one charge's structure is then given the other charge and relaxed. Each method relaxed both states at those spins, and followed each along the line through the minima, with closed shells kept unpolarised. Lower electronic states were searched for at both minima's structures, and not at the other points. The points take a looser SCF tolerance than the default, which moved a test's energy by under 0.2 meV. Where the carrier leaves its orbital on the defect, the difference of the two curves is extended as a straight line. Levels have Kumagai and Oba's correction (Phys. Rev. B 89, 195205), and count from that method's own band edges. The ions beyond the cell are added, as a second vibration that a point charge displaces, to the relaxation energies, Huang–Rhys factors, light, barriers and cross-sections. Cross-sections follow Alkauskas, Yan and Van de Walle (Phys. Rev. B 90, 075202), on each method's anharmonic curves. All take HSE06's electron–phonon coupling with the bands within 26 meV of the edge, uncorrected for the cell's charge, and a point charge's Sommerfeld factor at HSE06's harmonic mean mass. That analysis is by our own code. There is no spin–orbit coupling, dispersion term, vibrational entropy or narrowing of the gap by vibrations.", "lab_check": {"result": "This kind missed most of the marks that were set before it was compared with measurements. Only its levels passed. The figures are HSE06's, mostly for Si, Ge and GaN, and no gate oxide or silicon nitride was checked.", "levels": "Passed in HSE06 and DD-r²SCAN, and missed in the other two. 55 of 57 were found, and missed by 0.13 eV on average (10% of the gap), and by up to 0.67. DD-r²SCAN's missed by 0.13, HISS's by 0.18 and r²SCAN's by 0.28. Differences within a host missed by 0.14 eV, which is 90% of their mean size, though those over 0.2 eV had the right sign in 93% of pairs. The only three in oxides (Ga₂O₃ and ZnO) were all about 0.4 eV too shallow (34 to 71% of their depth). HSE06's gaps of GaN and AlN are 8% too narrow, and the other hybrids' 5 to 16% too wide. Oxides' gaps may be further off.", "relaxation_energies": "Missed. 20 were too large by 0.17 eV on average (53% of the measured mean), as an offset and not a factor, and the other hybrids' were larger still. In GaN about 0.07 eV of that comes from how the measured ones are defined. Changes within a host were good to 28%, and those over 0.1 eV had the right sign in 96% of pairs. Ten phonon energies were 37% too low, largely as they leave out the ions beyond the cell.", "light": "Missed. All 16 energies were too low, by 0.45 eV on average (17%; DD-r²SCAN's missed by 12% and HISS's by 11%) and by up to 1.3 in ZnO, though changes over 0.2 eV within a host all had the right sign. Ten widths in GaN were within 11% on average, but their order was unreliable.", "cross_sections": "Missed badly. 30 of 44 got a value. The 16 that release under three times their relaxation energy were off by a median factor of 10, and by up to 10⁵. The other 14 were off by a median factor of about 6,000, and by up to 10¹⁰ or more, nearly all too low, as were all 7 at attractive centres.", "barriers": "Missed. The cross-sections' own had a value for only 11, which missed by 0.02 eV on average, or as much as their size. Of the 16 classical barriers on the curves, 8 were under 0.1 eV, and the rest were 0.12 to 2.3 eV. So a high barrier or a small cross-section here doesn't show that the real capture is slow."}, "known_error": "A random sample, of 69 levels of 25 defects, was repeated in HSE06 in a cell about twice as large, at one k-point. In gaps over 2 eV the levels moved by 0.3% of the gap on average, the relaxation energies by 1.5% of their mean and the barriers by 5% of theirs. In narrower gaps those were 1.3%, 7% and 27%, the last mostly in a few cases. Cross-sections typically moved under twofold, but at worst by over 10⁵ (in Ge). By the later, fuller set of those repeats, about one in nine distances between the minima, and one in seven Huang–Rhys factors, moved by 10% or more. Searching 26 crossings in all coordinates changed their barriers by about 20% of their mean, and lowered 5 by over 0.1 eV. In a small cell, VASP's HSE06 repeated 172 sums of the two relaxation energies to 0.3% of their mean in the wider gaps, and to 0.5% in the narrower. In one more it ended in another electronic state, and was 55% higher. A barrier that rests on an extended curve is rough. Searching 61 defects again, with three times the random moves, found a lower state at 7 of their 183 stable charges (4%).", "definitions": "Q is the mass-weighted distance along the straight line from the higher charge's minimum (x = 0) to the lower's (x = 1). A charge's relaxation energy is its energy at the other's structure above its own minimum. Its phonon energy is from the cell's curvature along Q about that minimum, and its Huang–Rhys factor counts the phonons in its relaxation. A barrier on the curves is the least classical energy at which the two states meet, with the carrier at its band's edge. Tunnelling or a crossing off the line can make a real activation energy far lower, and a repulsive centre's field adds to it. Marcus's is (released − λ)²/4λ, for the mean relaxation energy λ, where the two are within twofold. A capture is inverted if it releases more than the final charge's relaxation energy. Light's energies are vertical ones, between the level and that band's edge. They're given where they lie in the gap and both charges keep the carrier on the defect, and don't show that it glows. A width is at half height, for a Gaussian. It takes one vibration along the line for all those in the cell, and so is narrower than they would give wherever soft and stiff ones both take part. A cross-section is for direct capture by many phonons alone, into one final structure, and is the coefficient over √(3kT/m), with the density-of-states mass. It leaves out capture through excited or hydrogen-like states, other vibrations, Auger capture and light, so a real one can be far larger. The carrier is taken to be in its band, though many oxides trap holes by themselves. A host's atom between the sites, with an empty site beside it, has sometimes just swung aside by about 1 Å, with its bonds whole. A small v is a vacancy.", "band_gap_eV": {"HSE06": 5.54, "DD-r²SCAN": 6.74, "HISS": 6.26, "r²SCAN": 4.79}, "level_above_valence_band_eV": {"HSE06": 3.37, "DD-r²SCAN": 3.94, "HISS": 3.91, "r²SCAN": 2.74}, "distance_between_the_minima_u½Å": {"HSE06": 1.05, "DD-r²SCAN": 1.17, "HISS": 1.23, "r²SCAN": 1.15}, "longest_move_of_an_atom_Å": {"HSE06": 0.17, "DD-r²SCAN": 0.21, "HISS": 0.25, "r²SCAN": 0.11}, "part_of_each_relaxation_energy_from_ions_beyond_the_cell_eV": 0.12, "states": [{"charge": 0, "net_spin_μB": 0, "structure_in_HSE06": "One B lies 0.32 Å from a 3-fold site of N, with 3 B at 1.60 Å.", "relaxation_energy_eV": {"HSE06": 0.4, "DD-r²SCAN": 0.42, "HISS": 0.42, "r²SCAN": 0.39}, "phonon_energy_meV": {"HSE06": 47, "DD-r²SCAN": 43, "HISS": 41, "r²SCAN": 42}, "Huang_Rhys_factor": {"HSE06": 6.7, "DD-r²SCAN": 7.6, "HISS": 8.0, "r²SCAN": 7.1}}, {"charge": -1, "net_spin_μB": 1, "structure_in_HSE06": "One B lies 0.49 Å from a 3-fold site of N, with 3 B at 1.57 Å.", "relaxation_energy_eV": {"HSE06": 0.37, "DD-r²SCAN": 0.39, "HISS": 0.38, "r²SCAN": 0.37}, "phonon_energy_meV": {"HSE06": 43, "DD-r²SCAN": 40, "HISS": 38, "r²SCAN": 39}, "Huang_Rhys_factor": {"HSE06": 6.4, "DD-r²SCAN": 7.2, "HISS": 7.5, "r²SCAN": 7.0}}], "electron_capture": {"reaction": "B_N(0) + e⁻ → B_N(-1)", "centre": "neutral", "energy_released_eV": {"HSE06": 2.18, "DD-r²SCAN": 2.8, "HISS": 2.35, "r²SCAN": 2.05}, "barrier_on_the_curves_eV": {"HSE06": "over 2.5", "DD-r²SCAN": "over 2.5", "HISS": "over 2.5"}, "Marcus's_barrier_eV": {"HSE06": 2.08, "DD-r²SCAN": "over 2.5", "HISS": 2.38, "r²SCAN": 1.83}, "emitted_light_eV": {"HSE06": 1.81, "DD-r²SCAN": 2.42, "HISS": 1.97, "r²SCAN": 1.68}, "its_width_at_0_K_eV": {"HSE06": 0.43, "DD-r²SCAN": 0.42, "HISS": 0.42, "r²SCAN": 0.42}, "absorbed_light_that_frees_the_carrier_eV": {"HSE06": 2.58, "DD-r²SCAN": 3.22, "HISS": 2.77, "r²SCAN": 2.44}, "doubts_on_the_cross_section": "In HSE06 the capture releases over three times its relaxation energy, where one vibration gives far too little, and other routes usually take over. With the coupling at B_N(0) instead, HSE06 gives 1.9e-24 cm².", "direct_multiphonon_cross_section_at_300_K_cm²": {"HSE06": 2.2e-23, "DD-r²SCAN": "under 1e-24", "HISS": 2.4e-24, "r²SCAN": 1.4e-22}, "in_HSE06": {"coupling_eV_per_u½Å": 0.016, "coupling_taken_at": "B_N(-1)", "Sommerfeld_factor_at_300_K": 1.0, "coefficient_at_300_K_cm³_per_s": 2.3e-16, "cross_section_cm²": {"150 K": 2e-23, "450 K": 3.2e-23}, "its_activation_energy_near_300_K_eV": 0.02}}, "hole_capture": {"reaction": "B_N(-1) + h⁺ → B_N(0)", "centre": "attractive", "energy_released_eV": {"HSE06": 3.37, "DD-r²SCAN": 3.94, "HISS": 3.91, "r²SCAN": 2.74}, "barrier_on_the_curves_eV": {"HSE06": "over 2.5", "DD-r²SCAN": "over 2.5", "HISS": "over 2.5", "r²SCAN": "over 2.5"}, "Marcus's_barrier_eV": {"HSE06": "over 2.5", "DD-r²SCAN": "over 2.5", "HISS": "over 2.5", "r²SCAN": "over 2.5"}, "emitted_light_eV": {"HSE06": 2.97, "DD-r²SCAN": 3.52, "HISS": 3.49, "r²SCAN": 2.34}, "its_width_at_0_K_eV": {"HSE06": 0.45, "DD-r²SCAN": 0.45, "HISS": 0.44, "r²SCAN": 0.43}, "absorbed_light_that_frees_the_carrier_eV": {"HSE06": 3.74, "DD-r²SCAN": 4.32, "HISS": 4.29, "r²SCAN": 3.1}, "doubts_on_the_cross_section": "In HSE06 the capture releases over three times its relaxation energy, where one vibration gives far too little, and other routes usually take over. An attractive centre often captures much faster through its hydrogen-like states.", "direct_multiphonon_cross_section_at_300_K_cm²": {"HSE06": "under 1e-24", "DD-r²SCAN": "under 1e-24", "HISS": "under 1e-24", "r²SCAN": "under 1e-24"}, "in_HSE06": {"coupling_eV_per_u½Å": 0.012, "coupling_taken_at": "B_N(0)", "Sommerfeld_factor_at_300_K": 37.0}}, "agreement_between_methods": {"the_level_lies": {"in the gap's upper half": "HSE06, DD-r²SCAN, HISS and r²SCAN"}, "the_lower_barrier_on_the_curves_is": {"neither, within 0.05 eV or both too high": "HSE06, DD-r²SCAN, HISS and r²SCAN"}, "the_electron's_capture_is": {"inverted": "HSE06, DD-r²SCAN, HISS and r²SCAN"}, "the_hole's_capture_is": {"inverted": "HSE06, DD-r²SCAN, HISS and r²SCAN"}, "range_of_λ_among_the_hybrids_as_percent_of_its_mean": 4}, "atoms_in_HSE06": {"orbital_that_takes_the_carrier": "By Löwdin's projections at x = 0.5 and one k-point, which can make like atoms differ, it has 46% on B1 (mostly p), 8% on B2 (mostly p), 8% on B3 (mostly p) and 8% on B4 (mostly p), and 2% on the half of the atoms that is furthest from the defect.", "bonds_and_near_distances_that_change_most_Å_from_0_to_-1": ["B2–B1 1.601 → 1.572", "B3–B1 1.602 → 1.573", "B4–B1 1.602 → 1.573", "B4–N2 1.432 → 1.458", "B3–N3 1.432 → 1.458", "B2–N1 1.432 → 1.458"], "columns": "atom | place at x = 0, in Å from the defect's middle | move to x = 1, in Å | moments at x = 0 and 1, in μB | Bader charges likewise", "nearest_atoms": ["B1 | 0.00 0.00 0.00 | 0.00 0.00 -0.17 | 0.00 0.34 | 0.30 1.07", "B2 | 0.00 -1.59 0.15 | 0.00 0.05 -0.03 | 0.00 0.10 | 1.39 0.94", "B3 | 1.38 0.80 0.15 | -0.04 -0.02 -0.03 | 0.00 0.10 | 1.39 0.94", "B4 | -1.38 0.80 0.15 | 0.04 -0.02 -0.03 | 0.00 0.10 | 1.39 0.95", "N1 | 1.28 -2.24 0.27 | 0.00 0.01 0.03 | 0.00 0.02 | -2.28 -2.29", "N2 | -2.58 0.01 0.26 | 0.01 0.00 0.03 | 0.00 0.02 | -2.28 -2.29", "N3 | 2.58 0.01 0.26 | -0.01 0.00 0.03 | 0.00 0.02 | -2.28 -2.29", "N4 | 1.25 0.71 -3.02 | 0.00 0.00 -0.07 | 0.00 0.02 | -2.28 -2.29", "N5 | -1.26 0.71 -3.02 | 0.00 0.00 -0.07 | 0.00 0.02 | -2.28 -2.29"]}, "curves_in_HSE06": {"columns": "x | Q in u½Å | the cell's energy in eV above its own minimum, of B_N(0) | of B_N(-1). Brackets mark a point that the curve leaves out, as one charge's electrons are changing their state there or before it, and a dash one that wasn't obtained.", "points": ["-2.98 | -3.13 | 2.588 | 4.041", "-2.18 | -2.29 | 1.396 | 2.586", "-1.43 | -1.50 | 0.601 | 1.507", "-0.70 | -0.73 | 0.143 | 0.732", "0.00 | 0.00 | 0.000 | 0.251", "0.25 | 0.26 | 0.018 | 0.141", "0.50 | 0.53 | 0.071 | 0.062", "0.75 | 0.79 | 0.160 | 0.015", "1.00 | 1.05 | 0.282 | 0.000", "1.75 | 1.84 | 0.844 | 0.138", "2.57 | 2.70 | 1.771 | 0.598", "3.40 | 3.57 | 3.033 | 1.403", "4.26 | 4.48 | 4.666 | 2.609"]}, "host_crystal": {"primitive_cell_Å": ["2.5040 0.0000 0.0000", "-1.2520 2.1685 0.0000", "0.0000 0.0000 6.6610"], "supercell_matrix": [[-2, 3, -1], [-2, 3, 1], [5, 3, -1]], "nearest_image_Å": 12.8, "means_over_directions_in_r²SCAN": {"optical_permittivity": 3.82, "static_permittivity": 5.16, "mean_longitudinal_optical_phonon_meV": 189}, "masses_of_one_band_and_valley_in_HSE06": {"electron": {"density_of_states": 1.2, "harmonic_mean": 0.63}, "hole": {"density_of_states": 2.4, "harmonic_mean": 1.3}}}, "run_times": ["HSE06 relaxation and search for lower electronic states in our DFT code, 3 runs (168 atoms): 14 to 17 s each on one H100.", "HSE06 in our DFT code: both charges' relaxations, the points of both curves, and the searches for lower electronic states (168 atoms): 95 s on one H100.", "HSE06 relaxation of the perfect supercell, and band edges in the primitive cell, in our DFT code (168 atoms): 11 s on one H200.", "HSE06 electron–phonon couplings with the band edges in our DFT code (168 atoms): 144 s on one H100.", "DD-r²SCAN in our DFT code: both charges' relaxations, the points of both curves, and the searches for lower electronic states (168 atoms): 126 s on one H100.", "DD-r²SCAN relaxation of the perfect supercell, and band edges in the primitive cell, in our DFT code (168 atoms): 18 s on one H200.", "HISS in our DFT code: both charges' relaxations, the points of both curves, and the searches for lower electronic states (168 atoms): 176 s on one H100.", "HISS relaxation of the perfect supercell, and band edges in the primitive cell, in our DFT code (168 atoms): 29 s on one H100.", "r²SCAN in our DFT code: both charges' relaxations, the points of both curves, and the searches for lower electronic states (168 atoms): 423 s on 32 vCPUs (AMD EPYC 9755).", "r²SCAN relaxation of the perfect supercell, and band edges in the primitive cell, in our DFT code (168 atoms): 11 s on 32 vCPUs (AMD EPYC)."]}